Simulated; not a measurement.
{"formula": "KNa2Sn2Br7", "space_group": "Imm2", "property": "effective masses", "method": {"name": "r²SCAN+rVV10 without spin–orbit coupling or phonons, as the bare bands' conductivity masses, averaged over each edge's carriers at 300 K", "program": "The DFT code and BoltzTraP2 26.3.1", "known_error": "In our tests against HSE06 with spin–orbit coupling, r²SCAN's mean masses were 8% off for the electrons of 12 semiconductors and 13% off for the holes of nine, which were mostly too light."}, "notes": ["A carrier's mass is the harmonic mean over directions.", "The distance to the next band is the least at one k-point, among the states within 0.1 eV of the edge.", "Spin–orbit coupling on its heavy atoms can change the masses markedly.", "Values are capped at 50 mₑ. A heavier mass is only rough, and the interpolation's noise can make it far too light.", "Coordinates of k are in the reciprocal axes of the conventional cell.", "The remaining notes are on the crystal's structure and ground state.", "The gap of a halide in r²SCAN+rVV10 is typically 25 to 35% too narrow, by our tests.", "With spin–orbit coupling a gap in r²SCAN+rVV10 is usually too narrow, so it needn't be nearer the real one than the gap without."], "values": {"electron_mass_mₑ": 0.27, "electron_masses_by_direction_mₑ": {"along a": 0.12, "along c": 0.39, "along b": 5.3}, "electron_density_of_states_mass_mₑ": 0.7, "effective_density_of_conduction_states_at_300_K_per_cm3": 1.5e+19, "conduction_bottom_at": "zone-boundary point k = (0.5, 0, 0.5)", "distance_to_the_next_conduction_band_eV": 0.02, "hole_mass_mₑ": 0.19, "hole_masses_by_direction_mₑ": {"along a": 0.12, "along c": 0.13, "along b": "over 50"}, "hole_density_of_states_mass_mₑ": 0.57, "effective_density_of_valence_states_at_300_K_per_cm3": 1.1e+19, "valence_top_at": "zone-boundary point k = (0.5, 0, 0.5)", "distance_to_the_next_valence_band_eV": 0.41}, "structure": {"cell": {"a": 5.848, "b": 23.083, "c": 5.879}, "sites": [["K", "2a", 0, 0, 0], ["Na", "4d", 0, 0.251, 0.3701], ["Sn", "4d", 0, 0.3763, 0.874], ["Br", "2b", 0, 0.5, 0.8274], ["Br", "4d", 0, 0.12, 0.3634], ["Br", "4d", 0, 0.2471, 0.8707], ["Br", "4d", 0, 0.3811, 0.352]], "relaxed_in": "r²SCAN+rVV10", "starting_structure": "a calculated one from the Alexandria database"}, "ground_state": {"method": "r²SCAN+rVV10", "program": "dft", "energy_above_hull_meV_per_atom": 60, "magnetic_order": "none"}, "notes_on_the_results": {"notes": ["Holes, whose edge lies at the zone-boundary point k = (0.5, 0, 0.5): 0.12 mₑ along a, 0.13 along c and 3200 along b, with a harmonic mean of 0.19. Their density-of-states mass, with all bands and valleys, is 0.57 mₑ. At the edge's own wavevector, the next band lies 0.43 eV lower. Among the states within 0.1 eV of the edge, that vertical distance falls to about 0.41 eV."]}, "run_times": {"this_property": ["r²SCAN+rVV10 single point with band energies, 6 runs (12 atoms, 25 k-points): from 10 s (bands at 32 k-points) to 60 s (bands at 320 k-points) on 16 vCPUs, summing to 3.0 min.", "r²SCAN+rVV10 single point with band energies (12 atoms, 25 k-points, bands at 1 k-point): 23 s on 4 vCPUs (Intel Xeon).", "BoltzTraP2, band interpolation and Boltzmann transport (12 atoms, 6 bands, 647 irreducible k-points): 15 s on 4 vCPUs (Intel Xeon).", "Together these used 50 vCPU-minutes."]}}